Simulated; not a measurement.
{"step": "SiBr2Cl* → SiBrCl* + Br*", "face": "HfSi(210)", "about": "Part of a network of reactions for the thermal atomic layer deposition of HfSi on itself. The slab was cut from the crystal at rev-vdW-DF2's lattice (a = 6.878, b = 3.778, c = 5.234 Å), and is 6.0 Å thick, with its lowest 42% of atoms held and Si outermost. In rev-vdW-DF2 it had the lowest surface energy of 39 endings of 9 low-index faces that aren't polar, each in its smallest cell, at chemical potentials midway between those of the film's equilibria with its two neighbouring solids. In rev-vdW-DF2's tests of this slab with Cl, CO and an adatom, a finer k-mesh than the energies' moved an energy of adsorption by up to 0.004 eV (0.2%), a wider cell (where the site was the same) by 0.009 eV (0.5%), and more held layers by 0.07 eV (4.1%), where the percentages are of those energies' mean size.", "method": "Plane-wave PAW DFT in our DFT code. rev-vdW-DF2 made the structures and vibrations, from starts that learned potentials proposed, and r²SCAN+rVV10, optB88-vdW and RPBE are single points on those structures. optB88-vdW is close kin to rev-vdW-DF2, so their agreement shows little, and RPBE has no dispersion, so it binds large fragments too weakly. A star marks what is adsorbed. Each fragment is alone in its cell on a clean face, where a film that grows is crowded and rough. Energies are electronic, with no zero-point energy unless they say so. The slab is Hf24Si24, with its lowest 20 atoms held, in a cell of 1.07 nm² by 22.5 Å, with a dipole correction. Its k-mesh is 2×2 shifted for structures and 3×3 for energies, which are extrapolated from a Gaussian smearing of 0.2 eV. Each energy had a search for lower electronic states. rev-vdW-DF2's also tested for a magnet, and the other methods have spin only where it found one. Wavenumbers are with the slab held still, so by the reduced mass the stretch of a bond to one of its atoms is too low, by up to about half where that atom is much the lighter. Reactants and products are each at their lowest found, and apart, from runs that aren't among those timed here. Atoms count as bonded within 1.22 times the sum of their covalent radii plus 0.1 Å, and hollows of different stacking aren't told apart.", "search": "The learned potential PET-MAD began 18 scans and 40 guesses with the bonds half made, and refined the lowest, which it also tried at 24 other places. Another learned potential climbed from 32 copies of the lowest tops. DFT tried 3 of the lowest paths, and a lower one may exist. Moves between sites and conformers are taken to be faster than the step. One calculator jumped between all these structures, which is the likely cause of any warning on its trajectory's energy.", "known_errors": ["Against 15 barriers of small molecules on Ru, Rh, Ir and NiAl, derived from measurements (three are those of functionals that match molecular beams, one of them RPBE), the mean absolute error was 0.41 eV (46% of the mean size) in rev-vdW-DF2, 0.50 (55%) in r²SCAN+rVV10, 0.35 (39%) in optB88-vdW and 0.16 (18%) in RPBE. On average rev-vdW-DF2 put the 7 from the gas 0.56 eV (77%) too low, the 5 splittings on the surface 0.29 eV (31%) too low and the 3 recombinations 0.28 eV (22%) too high. In rev-vdW-DF2, 29 differences between them of over 0.2 eV (0.87 on average) were 58% off, and 86% had the right sign. So rev-vdW-DF2 missed our pass mark (0.2 eV and 25%, with differences under 50% off and 85% right in sign). RPBE met it. Trends between faces are barely tested. No measured case had a halogen, a precursor or a large ligand, or was on Mo or a silicide.", "A random 162 steps were searched again on PET-MAD alone, about three times as hard and from another seed. In rev-vdW-DF2 its top was over 0.1 eV lower (about 14% of a typical barrier) in 24, and that much higher in 11. Only 10 of the lower ones were converged saddles that lead to the products, and those were at most 0.5 eV lower.", "As a test of the program alone, VASP made r²SCAN+rVV10 single points on the same structures for 1099 steps of smaller fragments without spin. Its barriers differed from our DFT code's by a mean 0.004 eV (0.6% of their mean size), and by at most 0.03."], "outcome": "The top is a saddle that was converged on DFT's forces, with a negative curvature along its mode. DFT relaxations from its two sides gave the structures before and after it. Those could stop at 0.05 eV/Å, so either may be a shelf and no true minimum.", "top_above_the_reactants_eV": {"rev-vdW-DF2": 0.06, "r²SCAN+rVV10": 0.09, "optB88-vdW": 0.05, "RPBE": 0.06, "range": "0.04 eV, of values near zero (0.04 eV without RPBE)"}, "reaction_energy_eV": {"rev-vdW-DF2": -0.33, "r²SCAN+rVV10": -0.3, "optB88-vdW": -0.33, "RPBE": -0.24, "range": "0.09 eV, 30% of their mean size (0.03 eV without RPBE)", "signs": "agree"}, "rates": {"about": "By transition-state theory, at kT/h over the highest in free energy of the top and the two sides, with no tunnelling, diffusion or count of equivalent paths. Where two fragments meet, a constant is per site, and is to be multiplied by both coverages. The adsorbate's atoms vibrate harmonically on a rigid slab, with imaginary modes and those under 50 cm⁻¹ raised to that, which understates the entropy of what is loosely bound.", "°C": [200, 300, 400], "forward": {"rev-vdW-DF2_zero_point_change_to_the_top_eV": -0.01, "rev-vdW-DF2_prefactor_over_the_top_at_300_°C_per_s": "3.6e+12", "log10_rate_constant_per_s": {"rev-vdW-DF2": [12.0, 12.1, 12.2], "r²SCAN+rVV10": [11.7, 11.8, 12.0], "optB88-vdW": [12.1, 12.2, 12.2], "RPBE": [12.0, 12.1, 12.2], "range": [0.4, 0.4, 0.2], "range_without_RPBE": [0.4, 0.4, 0.2]}}, "backward": {"rev-vdW-DF2_zero_point_change_to_the_top_eV": 0.0, "rev-vdW-DF2_prefactor_over_the_top_at_300_°C_per_s": "2.5e+12", "log10_rate_constant_per_s": {"rev-vdW-DF2": [8.2, 8.9, 9.4], "r²SCAN+rVV10": [8.2, 9.0, 9.5], "optB88-vdW": [8.3, 9.0, 9.5], "RPBE": [9.1, 9.7, 10.1], "range": [0.9, 0.8, 0.7], "range_without_RPBE": [0.1, 0.1, 0.1]}}}, "in_rev-vdW-DF2": {"apart": {"SiBr2Cl*": "Si to 1 Hf; Br to 1 Hf (×2)", "Br*": "Br to 1 Hf", "SiBrCl*": "Cl to 1 Hf; Si to 2 Hf; Br to 1 Hf"}, "along_the_path": {"before": {"eV_against_the_top_on_the_structures_mesh": -0.07, "parting_Si2–Br3_Å": 2.5, "bonded": "Si to 1 Hf; Br to 1 Hf (×2)"}, "top": {"eV_against_the_top_on_the_structures_mesh": 0.0, "parting_Si2–Br3_Å": 3.01, "bonded": "Si to 1 Hf; Br to 1 Hf (×2)"}, "after": {"eV_against_the_top_on_the_structures_mesh": -0.19, "parting_Si2–Br3_Å": 4.37, "bonded": "Si to 2 Hf and 1 Si; Br to 1 Hf (×2)"}}, "at_the_top": {"bonds_to_the_slab_Å": {"Si2–Hf(s)": [2.59], "Br3–Hf(s)": [2.63], "Br4–Hf(s)": [2.77]}, "own_bonds_Å": {"Cl1–Si2": 2.09, "Si2–Br4": 2.43}, "bader_charge_e": -0.89, "bader_charges_e": {"Cl1": -0.72, "Si2": 0.99, "Br3": -0.57, "Br4": -0.59}, "work_function_eV": {"clean": 4.4, "with_it": 4.94}, "d_band_centre_of_the_bonded_atoms_when_clean_eV": 1.4, "largest_move_of_a_slab_atom_Å": 0.25, "wavenumbers_cm-1": "73i 35 44 54 70 100 117 126 159 170 289 502", "structure_Å": "Cl1 0.00 0.00 3.37; Si2 -1.02 -0.63 1.66; Br3 -1.32 -3.54 2.39; Br4 -3.29 -0.15 2.38; Hf(s) -0.50 -0.76 -0.87; Hf(s) -1.14 -4.02 -0.19; Hf(s) -3.52 0.59 -0.29"}}, "run_times": ["a search for a fragment's poses with the learned potential PET-MAD (52 atoms): 287 s on 16 vCPUs (AMD EPYC).", "a search for a step's saddles with the learned potential PET-MAD (52 atoms): 445 s on 16 vCPUs (Intel Xeon).", "rev-vdW-DF2 search for a saddle and its ends in our DFT code, with the learned potential PET-MAD choosing the steps (52 atoms): 475 s on 16 vCPUs (AMD EPYC).", "rev-vdW-DF2 relaxation of a slab in our DFT code (48 atoms): 69 s on 16 vCPUs (Intel Xeon).", "rev-vdW-DF2 single point on a slab in our DFT code, with a search for lower electronic states, 3 runs (48 to 52 atoms): 25 to 248 s each on 16 vCPUs (AMD EPYC, Intel Xeon).", "r²SCAN+rVV10 single point on a slab in our DFT code, with a search for lower electronic states, 2 runs (48 to 52 atoms): 90 to 202 s each on 16 vCPUs (AMD EPYC).", "optB88-vdW single point on a slab in our DFT code, with a search for lower electronic states, 2 runs (48 to 52 atoms): 36 to 50 s each on 16 vCPUs (AMD EPYC).", "RPBE single point on a slab in our DFT code, with a search for lower electronic states, 2 runs (48 to 52 atoms): 24 to 41 s each on 16 vCPUs (AMD EPYC, Intel Xeon).", "searches for saddles and their ends with a learned potential, and not DFT (52 atoms): 23 s on one shared H100.", "rev-vdW-DF2 force constants of an adsorbate by finite differences in our DFT code (52 atoms): 215 s on 16 vCPUs (AMD EPYC)."]}